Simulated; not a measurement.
{"material": "amorphous CaO on GaN", "family": "amorphous insulators on GaN and silicon carbide", "design": {"channel": "GaN", "host": "Ca", "guest": null, "share": 0.5, "nitrogen": 0}, "what": "one periodic stack of partly crystallised CaO and GaN(0001), with two interfaces", "formula": "Ca59Ga120H18N120O68", "method": "Quenched from the melt with the learned potential PET-MAD, and partly relaxed in r²SCAN with the channel's inner planes held. The barriers use this stack's line-up, HSE06 edges for the channel, and dielectric-dependent PBE0 edges for the vibrating glass. The channel is two mirrored halves, whose backs are capped with hydrogen and face each other across a gap.", "check_against_measurements": {"summary": "Barriers for holes were compared with 18 photoemission values from three groups, mostly of simple oxides on GaN. A change of insulator within one group's values was 0.63 eV off, against 1.03 eV for predicting no change, but among the metal oxides alone it was hardly better than predicting no change. Barriers for electrons failed the same check (1.6 eV off, no better than no change), and oxynitrides, the interface's own dipole and the other properties are unchecked.", "properties": {"barrier for holes": {"bar": "missed, with an error in a change of 0.63 eV, where 0.5 was allowed and predicting no change gives 1.03", "least_change_taken_as_resolved": "0.65 eV"}}, "failed": {"barrier for electrons": "an error in a change of 1.63 eV, against a bar of 0.50 and 1.60 for predicting no change"}}, "known_limit": "Against 12 measured cases on GaN and SiC, ten of this method's conduction edges were within about 0.8 eV, as often high as low. MgO's was about 3 eV too low, and that of an oxide of Al and Ti 1.5 eV too high. So a change in the barrier for electrons between insulators was no better than predicting none.", "caveats": ["By our own rule, a cell is partly crystallised if its cations' strongest Bragg peak is over half a perfect crystal's. Glassy ones have 0.15 to 0.4 of it, and some lie between.", "The hybrid's gaps of these glasses can miss those of real films by about 2 eV either way. Silica's is 9.9 eV against a measured 8.9 (Afanas'ev and Stesmans, 2000), and MgO's barriers on GaN are 2.3 eV for holes and 0.1 for electrons, against a measured 1.2 and 2.8 (Supardan and colleagues, 2019)."], "caution": "Some of these results are doubtful; see the notes after them.", "quench_ps": 13.8, "partly_crystallised": true, "strongest_bragg_peak_of_the_cations": 0.823, "barriers_ev": {"electrons": 1.053, "holes": 0.561}, "r2scan_gap_at_one_k_point_ev": 1.588, "largest_force_left_ev_angstrom": 0.792, "structure_from_learned_potential": {"lattice_angstrom": [[9.567, 5.524, 0.0], [-9.567, 5.524, 0.0], [0.0, 0.0, 51.744]], "sites_fractional": [["Ga", 0.0135, 0.4952, 0.54], ["Ga", 0.176, 0.8491, 0.5434], ["Ga", 0.9896, 0.9954, 0.5446], ["Ga", 0.1762, 0.332, 0.5446], ["Ga", 0.3317, 0.6701, 0.5447], ["Ga", 0.3339, 0.1689, 0.5352], ["Ga", 0.5062, 0.515, 0.5449], ["Ga", 0.6691, 0.8317, 0.535], ["Ga", 0.514, 0.9998, 0.5444], ["Ga", 0.6576, 0.3287, 0.5437], ["Ga", 0.8489, 0.6633, 0.5451], ["Ga", 0.8368, 0.1749, 0.5439], ["N", 0.1708, 0.6773, 0.5301], ["N", 0.3477, 0.0067, 0.5302], ["N", 0.161, 0.1582, 0.53], ["N", 0.3358, 0.5049, 0.5312], ["N", 0.5, 0.8297, 0.5294], ["N", 0.4989, 0.3425, 0.5305], ["N", 0.6807, 0.6684, 0.5302], ["N", 0.8315, 0.0049, 0.5296], ["N", 0.6682, 0.1695, 0.5301], ["N", 0.8351, 0.492, 0.5311], ["N", 0.0028, 0.8364, 0.531], ["N", 0.0091, 0.3261, 0.5288], ["Ga", 0.1676, 0.6684, 0.4924], ["Ga", 0.335, 0.9985, 0.4917], ["Ga", 0.1634, 0.166, 0.4918], ["Ga", 0.333, 0.5006, 0.4932], ["Ga", 0.4976, 0.8325, 0.4916], ["Ga", 0.5023, 0.3367, 0.4918], ["Ga", 0.6687, 0.6646, 0.4918], ["Ga", 0.8352, 0.0031, 0.4916], ["Ga", 0.6671, 0.1671, 0.4927], ["Ga", 0.8336, 0.4989, 0.4929], ["Ga", 0.9999, 0.8335, 0.493], ["Ga", 0.001, 0.3316, 0.4919], ["N", 0.0, 0.5, 0.4797], ["N", 0.1667, 0.8333, 0.4797], ["N", 0.0, 0.0, 0.4797], ["N", 0.1667, 0.3333, 0.4797], ["N", 0.3333, 0.6667, 0.4797], ["N", 0.3333, 0.1667, 0.4797], ["N", 0.5, 0.5, 0.4797], ["N", 0.6667, 0.8333, 0.4797], ["N", 0.5, 0.0, 0.4797], ["N", 0.6667, 0.3333, 0.4797], ["N", 0.8333, 0.6667, 0.4797], ["N", 0.8333, 0.1667, 0.4797], ["Ga", 0.0, 0.5, 0.4419], ["Ga", 0.1667, 0.8333, 0.4419], ["Ga", 0.0, 0.0, 0.4419], ["Ga", 0.1667, 0.3333, 0.4419], ["Ga", 0.3333, 0.6667, 0.4419], ["Ga", 0.3333, 0.1667, 0.4419], ["Ga", 0.5, 0.5, 0.4419], ["Ga", 0.6667, 0.8333, 0.4419], ["Ga", 0.5, 0.0, 0.4419], ["Ga", 0.6667, 0.3333, 0.4419], ["Ga", 0.8333, 0.6667, 0.4419], ["Ga", 0.8333, 0.1667, 0.4419], ["N", 0.1667, 0.6667, 0.4295], ["N", 0.3333, 1.0, 0.4295], ["N", 0.1667, 0.1667, 0.4295], ["N", 0.3333, 0.5, 0.4295], ["N", 0.5, 0.8333, 0.4295], ["N", 0.5, 0.3333, 0.4295], ["N", 0.6667, 0.6667, 0.4295], ["N", 0.8333, 1.0, 0.4295], ["N", 0.6667, 0.1667, 0.4295], ["N", 0.8333, 0.5, 0.4295], ["N", 0.0, 0.8333, 0.4295], ["N", 1.0, 0.3333, 0.4295], ["Ga", 0.1667, 0.6667, 0.3917], ["Ga", 0.3333, 1.0, 0.3917], ["Ga", 0.1667, 0.1667, 0.3917], ["Ga", 0.3333, 0.5, 0.3917], ["Ga", 0.5, 0.8333, 0.3917], ["Ga", 0.5, 0.3333, 0.3917], ["Ga", 0.6667, 0.6667, 0.3917], ["Ga", 0.8333, 1.0, 0.3917], ["Ga", 0.6667, 0.1667, 0.3917], ["Ga", 0.8333, 0.5, 0.3917], ["Ga", 0.0, 0.8333, 0.3917], ["Ga", 1.0, 0.3333, 0.3917], ["N", 0.0, 0.5, 0.3793], ["N", 0.1667, 0.8333, 0.3793], ["N", 0.0, 0.0, 0.3793], ["N", 0.1667, 0.3333, 0.3793], ["N", 0.3333, 0.6667, 0.3793], ["N", 0.3333, 0.1667, 0.3793], ["N", 0.5, 0.5, 0.3793], ["N", 0.6667, 0.8333, 0.3793], ["N", 0.5, 0.0, 0.3793], ["N", 0.6667, 0.3333, 0.3793], ["N", 0.8333, 0.6667, 0.3793], ["N", 0.8333, 0.1667, 0.3793], ["Ga", 0.0, 0.5, 0.3415], ["Ga", 0.1667, 0.8333, 0.3415], ["Ga", 0.0, 0.0, 0.3415], ["Ga", 0.1667, 0.3333, 0.3415], ["Ga", 0.3333, 0.6667, 0.3415], ["Ga", 0.3333, 0.1667, 0.3415], ["Ga", 0.5, 0.5, 0.3415], ["Ga", 0.6667, 0.8333, 0.3415], ["Ga", 0.5, 0.0, 0.3415], ["Ga", 0.6667, 0.3333, 0.3415], ["Ga", 0.8333, 0.6667, 0.3415], ["Ga", 0.8333, 0.1667, 0.3415], ["N", 0.1667, 0.6667, 0.3291], ["N", 0.3333, 1.0, 0.3291], ["N", 0.1667, 0.1667, 0.3291], ["N", 0.3333, 0.5, 0.3291], ["N", 0.5, 0.8333, 0.3291], ["N", 0.5, 0.3333, 0.3291], ["N", 0.6667, 0.6667, 0.3291], ["N", 0.8333, 1.0, 0.3291], ["N", 0.6667, 0.1667, 0.3291], ["N", 0.8333, 0.5, 0.3291], ["N", 0.0, 0.8333, 0.3291], ["N", 1.0, 0.3333, 0.3291], ["H", 0.3333, 1.0, 0.3094], ["H", 0.1667, 0.1667, 0.3094], ["H", 0.3333, 0.5, 0.3094], ["H", 0.5, 0.8333, 0.3094], ["H", 0.6667, 0.6667, 0.3094], ["H", 0.6667, 0.1667, 0.3094], ["H", 0.8333, 0.5, 0.3094], ["H", 0.0, 0.8333, 0.3094], ["H", 1.0, 0.3333, 0.3094], ["Ga", 0.9765, 0.4839, 0.0015], ["Ga", 0.1637, 0.8178, 0.9992], ["Ga", 0.0095, 0.9998, 0.9955], ["Ga", 0.1667, 0.3444, 0.9986], ["Ga", 0.3346, 0.666, 0.0058], ["Ga", 0.3304, 0.1658, 0.0066], ["Ga", 0.5085, 0.4996, 0.9975], ["Ga", 0.6497, 0.8266, 0.9979], ["Ga", 0.503, 0.0095, 0.9986], ["Ga", 0.6877, 0.3384, 0.9998], ["Ga", 0.8336, 0.6773, 0.9987], ["Ga", 0.836, 0.1555, 0.9975], ["N", 0.1579, 0.6492, 0.0134], ["N", 0.3285, 0.9954, 0.0117], ["N", 0.1664, 0.1747, 0.0118], ["N", 0.3411, 0.5005, 0.012], ["N", 0.494, 0.8405, 0.0135], ["N", 0.5076, 0.3296, 0.0108], ["N", 0.6635, 0.668, 0.012], ["N", 0.8323, 0.9868, 0.0103], ["N", 0.6734, 0.1663, 0.012], ["N", 0.8312, 0.5126, 0.0144], ["N", 0.0067, 0.8357, 0.0115], ["N", 0.9943, 0.3272, 0.0124], ["Ga", 0.1643, 0.6645, 0.0511], ["Ga", 0.3329, 0.9972, 0.0504], ["Ga", 0.1634, 0.1668, 0.0502], ["Ga", 0.3345, 0.4983, 0.0503], ["Ga", 0.5017, 0.8358, 0.051], ["Ga", 0.5034, 0.3353, 0.0501], ["Ga", 0.6669, 0.6675, 0.0494], ["Ga", 0.8334, 0.9977, 0.0486], ["Ga", 0.6684, 0.1666, 0.0497], ["Ga", 0.8333, 0.5025, 0.0512], ["Ga", 0.0003, 0.8339, 0.0492], ["Ga", 0.9987, 0.3319, 0.05], ["N", 0.0, 0.5, 0.0626], ["N", 0.1667, 0.8333, 0.0626], ["N", 0.0, 0.0, 0.0626], ["N", 0.1667, 0.3333, 0.0626], ["N", 0.3333, 0.6667, 0.0626], ["N", 0.3333, 0.1667, 0.0626], ["N", 0.5, 0.5, 0.0626], ["N", 0.6667, 0.8333, 0.0626], ["N", 0.5, 0.0, 0.0626], ["N", 0.6667, 0.3333, 0.0626], ["N", 0.8333, 0.6667, 0.0626], ["N", 0.8333, 0.1667, 0.0626], ["Ga", 0.0, 0.5, 0.1004], ["Ga", 0.1667, 0.8333, 0.1004], ["Ga", 0.0, 0.0, 0.1004], ["Ga", 0.1667, 0.3333, 0.1004], ["Ga", 0.3333, 0.6667, 0.1004], ["Ga", 0.3333, 0.1667, 0.1004], ["Ga", 0.5, 0.5, 0.1004], ["Ga", 0.6667, 0.8333, 0.1004], ["Ga", 0.5, 0.0, 0.1004], ["Ga", 0.6667, 0.3333, 0.1004], ["Ga", 0.8333, 0.6667, 0.1004], ["Ga", 0.8333, 0.1667, 0.1004], ["N", 0.1667, 0.6667, 0.1128], ["N", 0.3333, 1.0, 0.1128], ["N", 0.1667, 0.1667, 0.1128], ["N", 0.3333, 0.5, 0.1128], ["N", 0.5, 0.8333, 0.1128], ["N", 0.5, 0.3333, 0.1128], ["N", 0.6667, 0.6667, 0.1128], ["N", 0.8333, 1.0, 0.1128], ["N", 0.6667, 0.1667, 0.1128], ["N", 0.8333, 0.5, 0.1128], ["N", 0.0, 0.8333, 0.1128], ["N", 1.0, 0.3333, 0.1128], ["Ga", 0.1667, 0.6667, 0.1506], ["Ga", 0.3333, 1.0, 0.1506], ["Ga", 0.1667, 0.1667, 0.1506], ["Ga", 0.3333, 0.5, 0.1506], ["Ga", 0.5, 0.8333, 0.1506], ["Ga", 0.5, 0.3333, 0.1506], ["Ga", 0.6667, 0.6667, 0.1506], ["Ga", 0.8333, 1.0, 0.1506], ["Ga", 0.6667, 0.1667, 0.1506], ["Ga", 0.8333, 0.5, 0.1506], ["Ga", 0.0, 0.8333, 0.1506], ["Ga", 1.0, 0.3333, 0.1506], ["N", 0.0, 0.5, 0.1629], ["N", 0.1667, 0.8333, 0.1629], ["N", 0.0, 0.0, 0.1629], ["N", 0.1667, 0.3333, 0.1629], ["N", 0.3333, 0.6667, 0.1629], ["N", 0.3333, 0.1667, 0.1629], ["N", 0.5, 0.5, 0.1629], ["N", 0.6667, 0.8333, 0.1629], ["N", 0.5, 0.0, 0.1629], ["N", 0.6667, 0.3333, 0.1629], ["N", 0.8333, 0.6667, 0.1629], ["N", 0.8333, 0.1667, 0.1629], ["Ga", 0.0, 0.5, 0.2008], ["Ga", 0.1667, 0.8333, 0.2008], ["Ga", 0.0, 0.0, 0.2008], ["Ga", 0.1667, 0.3333, 0.2008], ["Ga", 0.3333, 0.6667, 0.2008], ["Ga", 0.3333, 0.1667, 0.2008], ["Ga", 0.5, 0.5, 0.2008], ["Ga", 0.6667, 0.8333, 0.2008], ["Ga", 0.5, 0.0, 0.2008], ["Ga", 0.6667, 0.3333, 0.2008], ["Ga", 0.8333, 0.6667, 0.2008], ["Ga", 0.8333, 0.1667, 0.2008], ["N", 0.1667, 0.6667, 0.2131], ["N", 0.3333, 1.0, 0.2131], ["N", 0.1667, 0.1667, 0.2131], ["N", 0.3333, 0.5, 0.2131], ["N", 0.5, 0.8333, 0.2131], ["N", 0.5, 0.3333, 0.2131], ["N", 0.6667, 0.6667, 0.2131], ["N", 0.8333, 1.0, 0.2131], ["N", 0.6667, 0.1667, 0.2131], ["N", 0.8333, 0.5, 0.2131], ["N", 0.0, 0.8333, 0.2131], ["N", 1.0, 0.3333, 0.2131], ["H", 0.3333, 1.0, 0.2329], ["H", 0.1667, 0.1667, 0.2329], ["H", 0.3333, 0.5, 0.2329], ["H", 0.5, 0.8333, 0.2329], ["H", 0.6667, 0.6667, 0.2329], ["H", 0.6667, 0.1667, 0.2329], ["H", 0.8333, 0.5, 0.2329], ["H", 0.0, 0.8333, 0.2329], ["H", 1.0, 0.3333, 0.2329], ["Ca", 0.6049, 0.9181, 0.8379], ["O", 0.7661, 0.1628, 0.8357], ["O", 0.7051, 0.5336, 0.6829], ["Ca", 0.0126, 0.8408, 0.7584], ["O", 0.7959, 0.4038, 0.6318], ["O", 0.2258, 0.3043, 0.5779], ["Ca", 0.4817, 0.7514, 0.7092], ["O", 0.5516, 0.9804, 0.5781], ["Ca", 0.9548, 0.3933, 0.833], ["Ca", 0.2504, 0.6331, 0.6555], ["O", 0.9559, 0.3242, 0.9133], ["O", 0.6964, 0.1914, 0.6851], ["Ca", 0.0255, 0.5036, 0.7578], ["Ca", 0.3533, 0.3615, 0.821], ["Ca", 0.4116, 0.8249, 0.7677], ["Ca", 0.7342, 0.2002, 0.94], ["O", 0.1028, 0.5512, 0.865], ["O", 0.1475, 0.7529, 0.6324], ["O", 0.2579, 0.6325, 0.7355], ["Ca", 0.9163, 0.9803, 0.6559], ["Ca", 0.7502, 0.9088, 0.7619], ["Ca", 0.9252, 0.3109, 0.6546], ["Ca", 0.6614, 0.1537, 0.6055], ["O", 0.9426, 0.97, 0.7341], ["O", 0.952, 0.3145, 0.7322], ["O", 0.5056, 0.0416, 0.9638], ["Ca", 0.6914, 0.8667, 0.6035], ["O", 0.4717, 0.3421, 0.8554], ["O", 0.9349, 0.9793, 0.5788], ["O", 0.2766, 0.6223, 0.9193], ["O", 0.9305, 0.6302, 0.7364], ["O", 0.6256, 0.3198, 0.5793], ["O", 0.54, 0.5797, 0.5783], ["Ca", 0.2448, 0.3011, 0.6551], ["O", 0.0244, 0.1898, 0.6812], ["O", 0.3262, 0.6898, 0.5797], ["O", 0.274, 0.9179, 0.9194], ["Ca", 0.0523, 0.8161, 0.9399], ["Ca", 0.0098, 0.8689, 0.6038], ["Ca", 0.1468, 0.4147, 0.7058], ["Ca", 0.0238, 0.1444, 0.8173], ["O", 0.5479, 0.6704, 0.8405], ["Ca", 0.0649, 0.5154, 0.9408], ["O", 0.5293, 0.4888, 0.9628], ["O", 0.0541, 0.4753, 0.5734], ["O", 0.0283, 0.8604, 0.6818], ["O", 0.2403, 0.9545, 0.7367], ["Ca", 0.3668, 0.5107, 0.7569], ["O", 0.7021, 0.8619, 0.6828], ["Ca", 0.3349, 0.5145, 0.6006], ["Ca", 0.8976, 0.4672, 0.8865], ["Ca", 0.1539, 0.073, 0.708], ["O", 0.1676, 0.3933, 0.9647], ["Ca", 0.3755, 0.8195, 0.945], ["O", 0.2089, 0.1968, 0.7915], ["O", 0.0837, 0.0239, 0.9623], ["Ca", 0.5908, 0.2265, 0.8437], ["Ca", 0.2471, 0.7602, 0.8869], ["O", 0.0324, 0.5267, 0.6814], ["O", 0.7908, 0.0692, 0.6311], ["O", 0.8507, 0.1274, 0.9634], ["Ca", 0.8155, 0.1007, 0.7095], ["Ca", 0.1174, 0.6701, 0.5917], ["O", 0.5493, 0.7745, 0.9663], ["Ca", 0.9261, 0.6296, 0.6564], ["Ca", 0.7219, 0.4863, 0.9395], ["O", 0.4858, 0.7663, 0.6318], ["Ca", 0.3502, 0.2017, 0.6043], ["Ca", 0.3589, 0.4899, 0.9379], ["Ca", 0.8136, 0.7601, 0.7045], ["Ca", 0.4224, 0.2343, 0.7705], ["Ca", 0.4476, 0.3253, 0.8975], ["O", 0.5706, 0.2355, 0.8015], ["O", 0.5783, 0.6427, 0.7337], ["O", 0.3626, 0.1856, 0.683], ["O", 0.3463, 0.6215, 0.7918], ["O", 0.2611, 0.316, 0.7309], ["O", 0.8972, 0.4263, 0.7934], ["Ca", 0.6929, 0.5498, 0.7527], ["Ca", 0.7312, 0.4702, 0.8058], ["O", 0.4613, 0.0847, 0.63], ["O", 0.1523, 0.3478, 0.8395], ["O", 0.9425, 0.6037, 0.9195], ["O", 0.143, 0.0839, 0.6289], ["O", 0.5818, 0.3212, 0.7336], ["Ca", 0.3786, 0.1107, 0.9411], ["Ca", 0.7326, 0.1663, 0.791], ["Ca", 0.0176, 0.1973, 0.6007], ["O", 0.1722, 0.756, 0.9666], ["O", 0.5861, 0.9544, 0.7353], ["O", 0.7752, 0.4583, 0.8488], ["Ca", 0.0671, 0.1898, 0.7561], ["O", 0.824, 0.3904, 0.971], ["Ca", 0.0489, 0.1949, 0.9402], ["O", 0.1986, 0.8911, 0.5785], ["Ca", 0.588, 0.9663, 0.6596], ["O", 0.3672, 0.5297, 0.6807], ["O", 0.5186, 0.4617, 0.785], ["O", 0.8023, 0.7354, 0.7809], ["Ca", 0.58, 0.2977, 0.6562], ["O", 0.2482, 0.2965, 0.9138], ["O", 0.8853, 0.6429, 0.58], ["Ca", 0.1592, 0.7498, 0.7103], ["Ca", 0.1496, 0.3925, 0.8853], ["Ca", 0.6388, 0.5655, 0.8639], ["O", 0.8968, 0.107, 0.7836], ["Ca", 0.252, 0.9687, 0.6565], ["Ca", 0.6689, 0.5314, 0.6041], ["Ca", 0.3817, 0.874, 0.6061], ["O", 0.3674, 0.8619, 0.6841], ["O", 0.5991, 0.9014, 0.7938], ["O", 0.5831, 0.2671, 0.9222], ["Ca", 0.5797, 0.6431, 0.6557], ["Ca", 0.4676, 0.4033, 0.7061], ["Ca", 0.8028, 0.4077, 0.7088], ["Ca", 0.8546, 0.4153, 0.5899], ["Ca", 0.3086, 0.6304, 0.8353], ["O", 0.1433, 0.4061, 0.6319], ["Ca", 0.6705, 0.7159, 0.9417], ["Ca", 0.5831, 0.6836, 0.7992], ["O", 0.3973, 0.8424, 0.8539], ["Ca", 0.4795, 0.0788, 0.7133], ["O", 0.5995, 0.5583, 0.9083], ["O", 0.835, 0.7017, 0.9635], ["O", 0.788, 0.7558, 0.6279], ["O", 0.4636, 0.3991, 0.6299], ["O", 0.8412, 0.2037, 0.5786]]}, "structure_after_r2scan": {"lattice_angstrom": [[9.567, 5.524, 0.0], [-9.567, 5.524, 0.0], [0.0, 0.0, 51.744]], "sites_fractional": [["Ga", 0.011, 0.4949, 0.5402], ["Ga", 0.1734, 0.8491, 0.5434], ["Ga", 0.9883, 0.9961, 0.5446], ["Ga", 0.1737, 0.3315, 0.5447], ["Ga", 0.3298, 0.6707, 0.5448], ["Ga", 0.3328, 0.1689, 0.5358], ["Ga", 0.5034, 0.5146, 0.5448], ["Ga", 0.6682, 0.8317, 0.5359], ["Ga", 0.5115, 0.9996, 0.5445], ["Ga", 0.6561, 0.3291, 0.5434], ["Ga", 0.846, 0.6632, 0.545], ["Ga", 0.8339, 0.1744, 0.5441], ["N", 0.1687, 0.6771, 0.53], ["N", 0.3454, 0.0064, 0.5302], ["N", 0.1605, 0.1589, 0.53], ["N", 0.3333, 0.5047, 0.5312], ["N", 0.4992, 0.8299, 0.5296], ["N", 0.4971, 0.3423, 0.5303], ["N", 0.6785, 0.6681, 0.5302], ["N", 0.8298, 0.005, 0.5296], ["N", 0.666, 0.1692, 0.53], ["N", 0.8339, 0.4924, 0.5309], ["N", 0.0006, 0.8364, 0.5308], ["N", 0.0069, 0.326, 0.529], ["Ga", 0.1674, 0.6685, 0.4926], ["Ga", 0.335, 0.9988, 0.4919], ["Ga", 0.1634, 0.1659, 0.492], ["Ga", 0.3327, 0.5007, 0.4933], ["Ga", 0.4977, 0.8325, 0.4919], ["Ga", 0.5018, 0.3366, 0.4919], ["Ga", 0.6687, 0.665, 0.4921], ["Ga", 0.8347, 0.003, 0.4919], ["Ga", 0.6669, 0.167, 0.4928], ["Ga", 0.8334, 0.499, 0.493], ["Ga", 0.9996, 0.8334, 0.4931], ["Ga", 0.0009, 0.3315, 0.4921], ["N", 0.0, 0.5, 0.4797], ["N", 0.1667, 0.8333, 0.4797], ["N", 0.0, 0.0, 0.4797], ["N", 0.1667, 0.3333, 0.4797], ["N", 0.3333, 0.6667, 0.4797], ["N", 0.3333, 0.1667, 0.4797], ["N", 0.5, 0.5, 0.4797], ["N", 0.6667, 0.8333, 0.4797], ["N", 0.5, 0.0, 0.4797], ["N", 0.6667, 0.3333, 0.4797], ["N", 0.8333, 0.6667, 0.4797], ["N", 0.8333, 0.1667, 0.4797], ["Ga", 0.0, 0.5, 0.4419], ["Ga", 0.1667, 0.8333, 0.4419], ["Ga", 0.0, 0.0, 0.4419], ["Ga", 0.1667, 0.3333, 0.4419], ["Ga", 0.3333, 0.6667, 0.4419], ["Ga", 0.3333, 0.1667, 0.4419], ["Ga", 0.5, 0.5, 0.4419], ["Ga", 0.6667, 0.8333, 0.4419], ["Ga", 0.5, 0.0, 0.4419], ["Ga", 0.6667, 0.3333, 0.4419], ["Ga", 0.8333, 0.6667, 0.4419], ["Ga", 0.8333, 0.1667, 0.4419], ["N", 0.1667, 0.6667, 0.4295], ["N", 0.3333, 1.0, 0.4295], ["N", 0.1667, 0.1667, 0.4295], ["N", 0.3333, 0.5, 0.4295], ["N", 0.5, 0.8333, 0.4295], ["N", 0.5, 0.3333, 0.4295], ["N", 0.6667, 0.6667, 0.4295], ["N", 0.8333, 1.0, 0.4295], ["N", 0.6667, 0.1667, 0.4295], ["N", 0.8333, 0.5, 0.4295], ["N", 0.0, 0.8333, 0.4295], ["N", 1.0, 0.3333, 0.4295], ["Ga", 0.1667, 0.6667, 0.3917], ["Ga", 0.3333, 1.0, 0.3917], ["Ga", 0.1667, 0.1667, 0.3917], ["Ga", 0.3333, 0.5, 0.3917], ["Ga", 0.5, 0.8333, 0.3917], ["Ga", 0.5, 0.3333, 0.3917], ["Ga", 0.6667, 0.6667, 0.3917], ["Ga", 0.8333, 1.0, 0.3917], ["Ga", 0.6667, 0.1667, 0.3917], ["Ga", 0.8333, 0.5, 0.3917], ["Ga", 0.0, 0.8333, 0.3917], ["Ga", 1.0, 0.3333, 0.3917], ["N", 0.0, 0.5, 0.3793], ["N", 0.1667, 0.8333, 0.3793], ["N", 0.0, 0.0, 0.3793], ["N", 0.1667, 0.3333, 0.3793], ["N", 0.3333, 0.6667, 0.3793], ["N", 0.3333, 0.1667, 0.3793], ["N", 0.5, 0.5, 0.3793], ["N", 0.6667, 0.8333, 0.3793], ["N", 0.5, 0.0, 0.3793], ["N", 0.6667, 0.3333, 0.3793], ["N", 0.8333, 0.6667, 0.3793], ["N", 0.8333, 0.1667, 0.3793], ["Ga", 0.0, 0.5, 0.3415], ["Ga", 0.1667, 0.8333, 0.3415], ["Ga", 0.0, 0.0, 0.3415], ["Ga", 0.1667, 0.3333, 0.3415], ["Ga", 0.3333, 0.6667, 0.3415], ["Ga", 0.3333, 0.1667, 0.3415], ["Ga", 0.5, 0.5, 0.3415], ["Ga", 0.6667, 0.8333, 0.3415], ["Ga", 0.5, 0.0, 0.3415], ["Ga", 0.6667, 0.3333, 0.3415], ["Ga", 0.8333, 0.6667, 0.3415], ["Ga", 0.8333, 0.1667, 0.3415], ["N", 0.1667, 0.6667, 0.3291], ["N", 0.3333, 1.0, 0.3291], ["N", 0.1667, 0.1667, 0.3291], ["N", 0.3333, 0.5, 0.3291], ["N", 0.5, 0.8333, 0.3291], ["N", 0.5, 0.3333, 0.3291], ["N", 0.6667, 0.6667, 0.3291], ["N", 0.8333, 1.0, 0.3291], ["N", 0.6667, 0.1667, 0.3291], ["N", 0.8333, 0.5, 0.3291], ["N", 0.0, 0.8333, 0.3291], ["N", 1.0, 0.3333, 0.3291], ["H", 0.3333, 1.0, 0.3094], ["H", 0.1667, 0.1667, 0.3094], ["H", 0.3333, 0.5, 0.3094], ["H", 0.5, 0.8333, 0.3094], ["H", 0.6667, 0.6667, 0.3094], ["H", 0.6667, 0.1667, 0.3094], ["H", 0.8333, 0.5, 0.3094], ["H", 0.0, 0.8333, 0.3094], ["H", 1.0, 0.3333, 0.3094], ["Ga", 0.0035, 0.5033, 0.0055], ["Ga", 0.1585, 0.8157, 0.9991], ["Ga", 0.0102, 0.9997, 0.9957], ["Ga", 0.1636, 0.3427, 0.9985], ["Ga", 0.3554, 0.6721, 0.9996], ["Ga", 0.3322, 0.1667, 0.0066], ["Ga", 0.4984, 0.4937, 0.9981], ["Ga", 0.6613, 0.8331, 0.0038], ["Ga", 0.4987, 0.0055, 0.9975], ["Ga", 0.6822, 0.3363, 0.9981], ["Ga", 0.8296, 0.6735, 0.9976], ["Ga", 0.8288, 0.1573, 0.9972], ["N", 0.1798, 0.6627, 0.0134], ["N", 0.325, 0.9934, 0.0115], ["N", 0.1667, 0.1737, 0.0116], ["N", 0.3364, 0.4985, 0.0122], ["N", 0.5035, 0.8461, 0.014], ["N", 0.5076, 0.3308, 0.0115], ["N", 0.6602, 0.6639, 0.0123], ["N", 0.8394, 0.9952, 0.0112], ["N", 0.6674, 0.1649, 0.0117], ["N", 0.8381, 0.5106, 0.0124], ["N", 0.0012, 0.8325, 0.0114], ["N", 0.9916, 0.3286, 0.0125], ["Ga", 0.1699, 0.6674, 0.0508], ["Ga", 0.3327, 0.9969, 0.0501], ["Ga", 0.164, 0.1673, 0.05], ["Ga", 0.3336, 0.4998, 0.0496], ["Ga", 0.4999, 0.8354, 0.0509], ["Ga", 0.5033, 0.3353, 0.0501], ["Ga", 0.6661, 0.6657, 0.0501], ["Ga", 0.8353, 0.0003, 0.0494], ["Ga", 0.6669, 0.1659, 0.0492], ["Ga", 0.8325, 0.5018, 0.0503], ["Ga", 0.9996, 0.8334, 0.0491], ["Ga", 0.9983, 0.331, 0.0502], ["N", 0.0, 0.5, 0.0626], ["N", 0.1667, 0.8333, 0.0626], ["N", 0.0, 0.0, 0.0626], ["N", 0.1667, 0.3333, 0.0626], ["N", 0.3333, 0.6667, 0.0626], ["N", 0.3333, 0.1667, 0.0626], ["N", 0.5, 0.5, 0.0626], ["N", 0.6667, 0.8333, 0.0626], ["N", 0.5, 0.0, 0.0626], ["N", 0.6667, 0.3333, 0.0626], ["N", 0.8333, 0.6667, 0.0626], ["N", 0.8333, 0.1667, 0.0626], ["Ga", 0.0, 0.5, 0.1004], ["Ga", 0.1667, 0.8333, 0.1004], ["Ga", 0.0, 0.0, 0.1004], ["Ga", 0.1667, 0.3333, 0.1004], ["Ga", 0.3333, 0.6667, 0.1004], ["Ga", 0.3333, 0.1667, 0.1004], ["Ga", 0.5, 0.5, 0.1004], ["Ga", 0.6667, 0.8333, 0.1004], ["Ga", 0.5, 0.0, 0.1004], ["Ga", 0.6667, 0.3333, 0.1004], ["Ga", 0.8333, 0.6667, 0.1004], ["Ga", 0.8333, 0.1667, 0.1004], ["N", 0.1667, 0.6667, 0.1128], ["N", 0.3333, 1.0, 0.1128], ["N", 0.1667, 0.1667, 0.1128], ["N", 0.3333, 0.5, 0.1128], ["N", 0.5, 0.8333, 0.1128], ["N", 0.5, 0.3333, 0.1128], ["N", 0.6667, 0.6667, 0.1128], ["N", 0.8333, 1.0, 0.1128], ["N", 0.6667, 0.1667, 0.1128], ["N", 0.8333, 0.5, 0.1128], ["N", 0.0, 0.8333, 0.1128], ["N", 1.0, 0.3333, 0.1128], ["Ga", 0.1667, 0.6667, 0.1506], ["Ga", 0.3333, 1.0, 0.1506], ["Ga", 0.1667, 0.1667, 0.1506], ["Ga", 0.3333, 0.5, 0.1506], ["Ga", 0.5, 0.8333, 0.1506], ["Ga", 0.5, 0.3333, 0.1506], ["Ga", 0.6667, 0.6667, 0.1506], ["Ga", 0.8333, 1.0, 0.1506], ["Ga", 0.6667, 0.1667, 0.1506], ["Ga", 0.8333, 0.5, 0.1506], ["Ga", 0.0, 0.8333, 0.1506], ["Ga", 1.0, 0.3333, 0.1506], ["N", 0.0, 0.5, 0.1629], ["N", 0.1667, 0.8333, 0.1629], ["N", 0.0, 0.0, 0.1629], ["N", 0.1667, 0.3333, 0.1629], ["N", 0.3333, 0.6667, 0.1629], ["N", 0.3333, 0.1667, 0.1629], ["N", 0.5, 0.5, 0.1629], ["N", 0.6667, 0.8333, 0.1629], ["N", 0.5, 0.0, 0.1629], ["N", 0.6667, 0.3333, 0.1629], ["N", 0.8333, 0.6667, 0.1629], ["N", 0.8333, 0.1667, 0.1629], ["Ga", 0.0, 0.5, 0.2008], ["Ga", 0.1667, 0.8333, 0.2008], ["Ga", 0.0, 0.0, 0.2008], ["Ga", 0.1667, 0.3333, 0.2008], ["Ga", 0.3333, 0.6667, 0.2008], ["Ga", 0.3333, 0.1667, 0.2008], ["Ga", 0.5, 0.5, 0.2008], ["Ga", 0.6667, 0.8333, 0.2008], ["Ga", 0.5, 0.0, 0.2008], ["Ga", 0.6667, 0.3333, 0.2008], ["Ga", 0.8333, 0.6667, 0.2008], ["Ga", 0.8333, 0.1667, 0.2008], ["N", 0.1667, 0.6667, 0.2131], ["N", 0.3333, 1.0, 0.2131], ["N", 0.1667, 0.1667, 0.2131], ["N", 0.3333, 0.5, 0.2131], ["N", 0.5, 0.8333, 0.2131], ["N", 0.5, 0.3333, 0.2131], ["N", 0.6667, 0.6667, 0.2131], ["N", 0.8333, 1.0, 0.2131], ["N", 0.6667, 0.1667, 0.2131], ["N", 0.8333, 0.5, 0.2131], ["N", 0.0, 0.8333, 0.2131], ["N", 1.0, 0.3333, 0.2131], ["H", 0.3333, 1.0, 0.2329], ["H", 0.1667, 0.1667, 0.2329], ["H", 0.3333, 0.5, 0.2329], ["H", 0.5, 0.8333, 0.2329], ["H", 0.6667, 0.6667, 0.2329], ["H", 0.6667, 0.1667, 0.2329], ["H", 0.8333, 0.5, 0.2329], ["H", 0.0, 0.8333, 0.2329], ["H", 1.0, 0.3333, 0.2329], ["Ca", 0.5573, 0.9085, 0.8379], ["O", 0.712, 0.1521, 0.8372], ["O", 0.6867, 0.5313, 0.682], ["Ca", 0.9899, 0.8463, 0.7579], ["O", 0.7791, 0.4022, 0.6315], ["O", 0.2181, 0.3038, 0.5782], ["Ca", 0.462, 0.7494, 0.7086], ["O", 0.5443, 0.9814, 0.5784], ["Ca", 0.9147, 0.3724, 0.8324], ["Ca", 0.2335, 0.6343, 0.6555], ["O", 0.9078, 0.303, 0.913], ["O", 0.6775, 0.1907, 0.6849], ["Ca", 0.9968, 0.5017, 0.7585], ["Ca", 0.3237, 0.3647, 0.8196], ["Ca", 0.3818, 0.8212, 0.7663], ["Ca", 0.6857, 0.1771, 0.9384], ["O", 0.0531, 0.5322, 0.8646], ["O", 0.1318, 0.7553, 0.632], ["O", 0.2376, 0.6324, 0.7348], ["Ca", 0.9015, 0.98, 0.6562], ["Ca", 0.7282, 0.9163, 0.7624], ["Ca", 0.9098, 0.3114, 0.6547], ["Ca", 0.6508, 0.1573, 0.6057], ["O", 0.9205, 0.9782, 0.7339], ["O", 0.932, 0.3164, 0.7322], ["O", 0.4692, 0.0153, 0.9628], ["Ca", 0.6765, 0.8671, 0.6044], ["O", 0.4243, 0.3332, 0.855], ["O", 0.9323, 0.9815, 0.5784], ["O", 0.2209, 0.5971, 0.9184], ["O", 0.9084, 0.633, 0.7364], ["O", 0.6229, 0.3227, 0.5787], ["O", 0.5324, 0.5802, 0.578], ["Ca", 0.2292, 0.3035, 0.6556], ["O", 0.0073, 0.192, 0.6809], ["O", 0.3198, 0.6912, 0.5796], ["O", 0.2254, 0.8946, 0.9192], ["Ca", 0.008, 0.7955, 0.9394], ["Ca", 0.9995, 0.8674, 0.6043], ["Ca", 0.1273, 0.4184, 0.7058], ["Ca", 0.0047, 0.1336, 0.8164], ["O", 0.5043, 0.6572, 0.84], ["Ca", 0.0076, 0.4891, 0.9403], ["O", 0.4962, 0.4752, 0.9633], ["O", 0.0479, 0.4762, 0.5736], ["O", 0.0104, 0.8602, 0.6819], ["O", 0.2212, 0.9557, 0.7371], ["Ca", 0.3437, 0.5088, 0.756], ["O", 0.6846, 0.8618, 0.6826], ["Ca", 0.3263, 0.515, 0.6009], ["Ca", 0.849, 0.449, 0.8854], ["Ca", 0.1371, 0.0796, 0.7085], ["O", 0.1371, 0.377, 0.965], ["Ca", 0.3195, 0.7918, 0.9437], ["O", 0.1842, 0.1956, 0.7904], ["O", 0.0684, 0.0186, 0.9618], ["Ca", 0.5443, 0.2182, 0.8438], ["Ca", 0.1969, 0.7392, 0.8857], ["O", 0.0157, 0.5276, 0.681], ["O", 0.7763, 0.0693, 0.6311], ["O", 0.8131, 0.1115, 0.9633], ["Ca", 0.7994, 0.0998, 0.709], ["Ca", 0.1101, 0.671, 0.5918], ["O", 0.4627, 0.7212, 0.9684], ["Ca", 0.9087, 0.63, 0.6565], ["Ca", 0.6702, 0.4643, 0.9377], ["O", 0.4716, 0.7667, 0.6316], ["Ca", 0.3339, 0.1996, 0.6054], ["Ca", 0.3199, 0.4784, 0.9369], ["Ca", 0.7933, 0.7578, 0.7045], ["Ca", 0.3923, 0.23, 0.7694], ["Ca", 0.396, 0.3073, 0.8965], ["O", 0.5333, 0.2281, 0.8014], ["O", 0.5514, 0.6298, 0.7315], ["O", 0.3436, 0.1872, 0.6824], ["O", 0.3154, 0.6145, 0.7911], ["O", 0.2382, 0.3123, 0.7306], ["O", 0.8622, 0.4199, 0.7935], ["Ca", 0.6702, 0.5506, 0.7531], ["Ca", 0.6941, 0.46, 0.8063], ["O", 0.4476, 0.0858, 0.6297], ["O", 0.114, 0.3375, 0.8385], ["O", 0.8947, 0.5853, 0.9188], ["O", 0.1267, 0.0842, 0.6291], ["O", 0.5621, 0.3213, 0.7333], ["Ca", 0.3343, 0.0876, 0.9408], ["Ca", 0.6939, 0.1568, 0.792], ["Ca", 0.0084, 0.1971, 0.6012], ["O", 0.1206, 0.7276, 0.9672], ["O", 0.5631, 0.9505, 0.7351], ["O", 0.7258, 0.449, 0.8496], ["Ca", 0.0396, 0.1962, 0.756], ["O", 0.7485, 0.359, 0.9652], ["Ca", 0.014, 0.1812, 0.9403], ["O", 0.1925, 0.8922, 0.5783], ["Ca", 0.5721, 0.9673, 0.6598], ["O", 0.3471, 0.5289, 0.68], ["O", 0.4938, 0.4625, 0.7846], ["O", 0.7759, 0.7455, 0.7796], ["Ca", 0.5643, 0.2985, 0.6566], ["O", 0.2012, 0.2837, 0.913], ["O", 0.879, 0.6432, 0.58], ["Ca", 0.1376, 0.7502, 0.7103], ["Ca", 0.1042, 0.3794, 0.8851], ["Ca", 0.5912, 0.5542, 0.8646], ["O", 0.8716, 0.113, 0.7849], ["Ca", 0.2363, 0.9691, 0.6571], ["Ca", 0.6595, 0.5308, 0.6043], ["Ca", 0.3709, 0.8773, 0.606], ["O", 0.3483, 0.8622, 0.6837], ["O", 0.5672, 0.8992, 0.7938], ["O", 0.5293, 0.2436, 0.9199], ["Ca", 0.5634, 0.6416, 0.6557], ["Ca", 0.4498, 0.4059, 0.7061], ["Ca", 0.781, 0.4064, 0.7091], ["Ca", 0.8493, 0.4165, 0.5904], ["Ca", 0.2667, 0.6147, 0.834], ["O", 0.1275, 0.4062, 0.6314], ["Ca", 0.6173, 0.6935, 0.9449], ["Ca", 0.5552, 0.6835, 0.799], ["O", 0.3465, 0.822, 0.8532], ["Ca", 0.4621, 0.0787, 0.7134], ["O", 0.5443, 0.5461, 0.9096], ["O", 0.8008, 0.6975, 0.9635], ["O", 0.7756, 0.7549, 0.6279], ["O", 0.4493, 0.4027, 0.6296], ["O", 0.8336, 0.2043, 0.5786]]}, "definitions": "The barrier for holes is the channel's valence edge less the insulator's, and that for electrons is the insulator's conduction edge less the channel's. By our own rule, the glass's valence edge passes over one filled level for every 20 anions, which in oxides usually puts it 0.2 to 0.7 eV under the highest, and with nitrogen can put it further. Its conduction edge passes over up to as many empty levels that are spread over fewer than ten atoms.", "notes_on_the_results": {"caveats": ["Half or more of this design's stacks partly crystallised, so its mean barriers aren't those of a wholly amorphous insulator."]}, "run_times": ["r²SCAN and HSE06 on the channel's crystal (4 atoms): 11 s on 16 vCPUs (Intel Xeon).", "melt, quench and vibrations of the glass with PET-MAD, 6 runs (112 atoms): 1,870 to 2,284 s each on 4 vCPUs (AMD EPYC).", "r²SCAN relaxation of the glass in the DFT code, 6 runs (112 atoms): 133 to 741 s each on 16 vCPUs (AMD EPYC).", "levels of the glass in the DFT code, once with HSE06 and twice with dielectric-dependent PBE0, 6 runs (112 atoms): 326 to 710 s each on 16 vCPUs (AMD EPYC, Intel Xeon).", "melt and quench of the insulator on the channel with PET-MAD, 10 runs (295 atoms): 620 to 1,533 s each on 16 vCPUs (AMD EPYC, Intel Xeon).", "r²SCAN relaxation of the stack in the DFT code, 10 runs (385 atoms): 475 to 1,328 s each on 16 vCPUs (AMD EPYC, Intel Xeon)."]}